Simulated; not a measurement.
{"formula": "Ca2NiZn", "space_group": "Amm2", "property": "Bader charges", "method": {"name": "r²SCAN, with Bader's analysis of the density", "program": "our DFT code", "known_error": "In our tests on over 100 crystals, our DFT code's and VASP's mean charges of an element differed by 0.01 e in the median, and by about 0.3 e at most, in perchlorates, where our DFT code's match a calculation with all the electrons."}, "notes": ["A Bader charge is not an oxidation state: in a salt it's usually smaller, and in an alloy it also counts how the atoms share the space.", "Our own script averages the atoms' charges, and gives any maximum of the density on a bond between two like atoms of a non-metal or metalloid to those atoms.", "Electrons between the atoms, as in an electride, count as an atom's unless the density has a maximum there."], "structure": {"cell": {"a": 4.181, "b": 4.248, "c": 10.748}, "sites": [["Ca", "2a", 0, 0, 0], ["Ca", "2b", 0.5, 0, 0.2847], ["Ni", "2a", 0, 0, 0.6944], ["Zn", "2b", 0.5, 0, 0.5872]], "relaxed_in": "r²SCAN", "starting_structure": "a calculated one from the Alexandria database"}, "values": {"mean_charges_e": {"Ca": 1.29, "Ni": -1.47, "Zn": -1.11}, "mean_basin_volumes_Å3": {"Ca": 16.4, "Ni": 31.9, "Zn": 30.7}}, "ground_state": {"method": "r²SCAN", "program": "our DFT code", "energy_above_hull_meV_per_atom": 23, "magnetic_order": "none"}, "run_times": {"this_property": ["Our DFT code, r²SCAN single point with Bader charges (4 atoms, 2,304 k-points): 71 s on 4 vCPUs (Intel Xeon)."]}}